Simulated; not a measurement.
{"formula": "K2Sn3Cl8", "space_group": "C2/m", "property": "effective masses", "method": {"name": "r²SCAN+rVV10 without spin–orbit coupling or phonons, as the bare bands' conductivity masses, averaged over each edge's carriers at 300 K", "program": "The DFT code and BoltzTraP2 26.3.1", "known_error": "We have no test on bands as narrow as its holes', whose masses depend strongly on the functional, and whose real carriers often hop as small polarons, while in our tests the electrons' masses of 12 semiconductors were 8% off HSE06's."}, "notes": ["A carrier's mass is the harmonic mean over directions.", "The distance to the next band is the least at one k-point, among the states within 0.1 eV of the edge.", "Spin–orbit coupling on its heavy atoms can change the masses markedly.", "Coordinates of k are in the reciprocal axes of the conventional cell.", "The remaining notes are on the crystal's structure and ground state.", "The gap of a halide in r²SCAN+rVV10 is typically 25 to 35% too narrow, by our tests."], "caution": "The crystal's structure or ground state is in some doubt; see the notes after the results.", "values": {"electron_mass_mₑ": 0.96, "electron_masses_by_direction_mₑ": {"along b": 0.63, "at 7° from c": 0.91, "at 7° from the normal to the bc plane": 2.2}, "electron_density_of_states_mass_mₑ": 1.0, "effective_density_of_conduction_states_at_300_K_per_cm3": 2.6e+19, "conduction_bottom_at": "zone-boundary point k = (1, 0, 0)", "distance_to_the_next_conduction_band_eV": 0.35, "hole_mass_mₑ": 6.3, "hole_masses_by_direction_mₑ": {"along b": 2.8, "at 26° from [101]": 11, "at 14° from [10−1]": 30}, "hole_density_of_states_mass_mₑ": 11, "effective_density_of_valence_states_at_300_K_per_cm3": 8.8e+20, "valence_top_at": "zone-boundary point k = (0.5, 0.5, −0.5)", "distance_to_the_next_valence_band_eV": 0.06}, "structure": {"cell": {"a": 15.206, "b": 7.679, "c": 7.366, "beta": 108.58}, "sites": [["K", "4i", 0.2653, 0, 0.8119], ["Sn", "2a", 0, 0, 0], ["Sn", "4h", 0, 0.2388, 0.5], ["Cl", "4i", 0.1354, 0, 0.3718], ["Cl", "4i", 0.3991, 0, 0.5668], ["Cl", "8j", 0.112, 0.2465, 0.8836]], "relaxed_in": "r²SCAN+rVV10", "starting_structure": "a calculated one from the Alexandria database"}, "ground_state": {"method": "r²SCAN+rVV10", "program": "dft", "energy_above_hull_meV_per_atom": 74, "magnetic_order": "none"}, "notes_on_the_results": {"notes": ["The remaining notes are on the crystal's structure and ground state.", "The crystal's relaxation moved far from the starting structure."]}, "run_times": {"this_property": ["r²SCAN+rVV10 single point with band energies, 5 runs (13 atoms, 24 k-points): from 13 s (bands at 40 k-points) to 40 s (bands at 320 k-points) on 16 vCPUs, summing to 2.0 min.", "r²SCAN+rVV10 single point with band energies (13 atoms, 24 k-points, bands at 1 k-point): 11 s on 4 vCPUs (Intel Xeon).", "BoltzTraP2, band interpolation and Boltzmann transport (13 atoms, 5 bands, 535 irreducible k-points): 4 s on 4 vCPUs (AMD EPYC).", "Together these used 33 vCPU-minutes."]}}